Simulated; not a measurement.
{"formula": "K2NiRh2O6", "space_group": "C2/m", "property": "band gap", "method": {"name": "HSE06, without phonons or spin–orbit coupling", "program": "dft", "known_error": "In our tests on 44 magnetic insulators of 3d metals, HSE06 missed the measured gap, mostly an edge of absorption, by 0.7 eV on average, and was usually too wide."}, "notes": ["The least direct gap is taken within one spin.", "HSE06's band edges were sought on its k-mesh, at points where the ground state's bands lie at or near their edges, and where its own levels pointed to a narrower gap. So a place that symmetry doesn't fix is usually taken from those bands, and is only rough.", "An atomic sphere holds only a third to three quarters of a 4d or 5d ion's spin.", "Coordinates of k are in the reciprocal axes of the conventional cell.", "The remaining notes are on the crystal's structure and ground state.", "r²SCAN+U can choose the wrong magnetic order, or give one to a crystal that really has none."], "caution": "Some of these results are doubtful; see the notes after them.", "values": {"band_gap_eV": 1.23, "gap_type": "indirect, but nearly direct", "valence_top_at": "near k = (0.11, 0.36, 0.35)", "conduction_bottom_at": "Γ", "least_direct_gap_eV": 1.26, "least_direct_gap_at": "Γ", "sizes_of_the_largest_moments_within_atomic_spheres_μB": {"Ni": 1.61, "Rh": 0.55}}, "structure": {"cell": {"a": 5.27, "b": 9.236, "c": 6.239, "beta": 105.89}, "sites": [["K", "4g", 0, 0.1642, 0], ["Ni", "2c", 0, 0, 0.5], ["Rh", "4h", 0, 0.335, 0.5], ["O", "4i", 0.29, 0, 0.3301], ["O", "8j", 0.2236, 0.168, 0.6655]], "relaxed_in": "r²SCAN+U (U = 2.4 eV on Ni)", "starting_structure": "a guess, made by putting other elements into another crystal's structure, and relaxing or resizing it with learned potentials"}, "ground_state": {"method": "r²SCAN+U", "program": "dft", "energy_above_hull_meV_per_atom": 14, "band_gap_eV": 0.16, "magnetic_order": "ferrimagnetic"}, "notes_on_the_results": {"notes": ["Both edges belong to the spin of the positive moments.", "HSE06 can hold up moments and open a false gap in a compound of a 4d or 5d metal that is really a metal, as many ruthenates and molybdates are.", "The remaining notes are on the crystal's structure and ground state.", "A distortion to a lower symmetry strains the crystal by up to 1.1% and shifts atoms by up to 0.06 Å, which is averaged out in the structure that is given.", "The ground state leaves out spin–orbit coupling, which is strong on Rh, and can change or remove the moments, and with them the order and any gap."]}, "run_times": {"this_property": ["HSE06 single point with band energies, 4 runs (11 atoms, 48 k-points, spin-polarised): from 38 s (bands at 7 k-points) to 63 s (bands at 15 k-points) on 16 vCPUs (Intel Xeon), summing to 3.2 min."]}}